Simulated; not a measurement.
{"formula": "Ti5TaFe4", "space_group": "P4/mmm", "property": "electric field gradients and quadrupole couplings", "method": {"name": "r²SCAN", "program": "dft", "known_error": "In our tests on 74 crystals, 83 quadrupole couplings of various elements lay typically 10% from the measured ones, and within 25% four times in five, though small ones can be far off."}, "notes": ["The gradients are for atoms at rest. Vzz is the tensor's principal value of largest size. A coupling is the size of eQVzz/h, for the isotope's tabulated quadrupole moment Q (Stone, IAEA, INDC(NDS)-0833, 2021). A site's number counts its element's sites in the structure's order.", "Spin–orbit coupling is left out, which can move the gradients at and beside Ta. In our tests it moved some heavy elements' by next to nothing, and Bi's in Bi₂Se₃ by over half.", "The remaining notes are on the crystal's structure and ground state.", "r²SCAN puts the magnetic metals Cr, Fe and Co too low in energy beside many of their compounds, so one that has been made can seem unstable, most of all where that element is among its competing phases."], "caution": "Some of these results are doubtful; see the notes after them.", "values": {"sites": {"Ti1": {"Vzz_1e21_V_per_m2": 0.03}, "Ti2": {"Vzz_1e21_V_per_m2": -0.01}, "Ti3": {"Vzz_1e21_V_per_m2": 0.24, "asymmetry": 0.0, "Vzz_axis": "along c", "isotope": "49Ti", "quadrupole_coupling_size_MHz": 1.44, "highest_NQR_line_MHz": 0.308}, "Ta": {"Vzz_1e21_V_per_m2": 5.17, "asymmetry": 0.0, "isotope": "181Ta", "quadrupole_coupling_size_MHz": 396, "highest_NQR_line_MHz": 84.9}, "Fe1": {"Vzz_1e21_V_per_m2": -0.37, "asymmetry": 0.0}, "Fe2": {"Vzz_1e21_V_per_m2": 0.02}}}, "structure": {"cell": {"a": 2.949, "c": 15.705}, "sites": [["Ti", "1a", 0, 0, 0], ["Ti", "2g", 0, 0, 0.1868], ["Ti", "2g", 0, 0, 0.3733], ["Ta", "1d", 0.5, 0.5, 0.5], ["Fe", "2h", 0.5, 0.5, 0.0935], ["Fe", "2h", 0.5, 0.5, 0.2806]], "relaxed_in": "r²SCAN", "starting_structure": "a calculated one from the Alexandria database"}, "ground_state": {"method": "r²SCAN", "program": "dft", "energy_above_hull_meV_per_atom": 25, "magnetic_order": "none"}, "notes_on_the_results": {"notes": ["At Ti1, a coarser mesh of k-points changes the gradient by 77%.", "At Ti2, a coarser mesh of k-points changes the gradient by 245%.", "At Ta, Fe1 and Fe2, a coarser mesh of k-points may change the gradient by up to a quarter, or by 0.04 × 10²¹ V/m² where it is small.", "At Ti1 the asymmetry comes out as 0.00, with Vzz along c, and 49Ti's coupling and highest NQR line as 0.206 and 0.044 MHz. Only Vzz is given as a value, and it shows only that the gradient is near zero, since in a metal so small a one may be mostly the k-mesh's noise.", "At Ti2 the asymmetry comes out as 0.00, with Vzz along c, and 49Ti's coupling and highest NQR line as 0.05 and 0.011 MHz. Only Vzz is given as a value, and it shows only that the gradient is near zero, since in a metal so small a one may be mostly the k-mesh's noise.", "At Fe2 the asymmetry comes out as 0.00. Only Vzz is given as a value, and it shows only that the gradient is near zero, since in a metal so small a one may be mostly the k-mesh's noise."]}, "run_times": {"this_property": ["r²SCAN single point with electric field gradients (10 atoms, 2,904 k-points): 22 s on 16 vCPUs (AMD EPYC).", "r²SCAN single point with electric field gradients (10 atoms, 1,350 k-points): 54 s on 4 vCPUs (AMD EPYC).", "Together these used 9.5 vCPU-minutes."]}}